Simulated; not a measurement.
{"formula": "C4H7NO6P2S2", "space_group": "P-1", "property": "band gap under pressure", "method": {"name": "r²SCAN+rVV10, from cells of slightly less and more volume with the shape and atoms relaxed, at 0 K", "program": "dft", "known_error": "In our tests of r²SCAN on nine mostly stiff crystals without moments, the gap's dE/d ln V was on average 1.0 eV from the measured one and its dE/dP 7 meV per GPa, though a soft crystal's error per GPa can be many times that."}, "notes": ["Its molecules, chains or layers are only weakly bound to one another, so the modulus, and any slope per GPa, is rough.", "The remaining notes are on the crystal's structure and ground state.", "The gap in r²SCAN+rVV10 is typically 20 to 30% too narrow, by our tests."], "values": {"gap_slope_with_pressure_meV_per_GPa": -103, "gap_slope_with_log_volume_eV": 2.55, "least_direct_gap_slope_with_log_volume_eV": 1.79, "hydrostatic_bulk_modulus_GPa": 24.7}, "structure": {"cell": {"a": 7.29, "b": 7.718, "c": 8.952, "alpha": 68.11, "beta": 85.3, "gamma": 82.59}, "sites": [["C", "2i", 0.1895, 0.0154, 0.3771], ["C", "2i", 0.2431, 0.8588, 0.5038], ["C", "2i", 0.2614, 0.252, 0.8128], ["C", "2i", 0.2633, 0.1497, 0.5481], ["H", "2i", 0.0167, 0.6691, 0.9051], ["H", "2i", 0.1382, 0.0241, 0.2646], ["H", "2i", 0.1408, 0.3063, 0.3252], ["H", "2i", 0.2404, 0.7147, 0.5165], ["H", "2i", 0.2752, 0.0982, 0.8639], ["H", "2i", 0.2654, 0.7834, 0.1605], ["H", "2i", 0.4279, 0.3721, 0.1237], ["P", "2i", 0.0223, 0.3396, 0.8475], ["P", "2i", 0.4463, 0.3215, 0.896], ["O", "2i", 0.0136, 0.5509, 0.7964], ["O", "2i", 0.0208, 0.7546, 0.9666], ["O", "2i", 0.0973, 0.7326, 0.2408], ["O", "2i", 0.3702, 0.297, 0.0694], ["O", "2i", 0.3892, 0.8299, 0.0945], ["O", "2i", 0.4881, 0.518, 0.7956], ["N", "2i", 0.2006, 0.1766, 0.405], ["S", "2i", 0.3109, 0.3357, 0.5955], ["S", "2i", 0.3123, 0.9154, 0.6573]], "relaxed_in": "r²SCAN+rVV10", "starting_structure": "a measured one from the Crystallography Open Database"}, "ground_state": {"method": "r²SCAN+rVV10", "program": "dft", "energy_above_hull_meV_per_atom": 165, "band_gap_eV": 3.04, "magnetic_order": "none"}, "notes_on_the_results": {"notes": ["With 2% less and more volume (steps of 0.02 in ln V), and the shape and atoms relaxed, the pressure changes by +0.54 and −0.45 GPa, which is a bulk modulus of 24.7 GPa. Each 1% of volume changes a by 0.23%, b by 0.41% and c by 0.24%, and the angles too.", "The r²SCAN+rVV10 gap changes by −52 meV when squeezed and by +50 meV when stretched, so dE/d ln V is 2.55 eV and dE/dP is −103.1 meV per GPa.", "The least direct gap changes by −37 meV when squeezed and by +35 meV when stretched, so its dE/d ln V is 1.79 eV and its dE/dP is −72.3 meV per GPa."]}, "run_times": {"this_property": ["r²SCAN+rVV10 relaxation in a fixed cell, 9 runs (44 atoms, 100 k-points): from 15 s (1 step) to 1.7 min (9 steps) on 16 vCPUs, summing to 6.5 min.", "r²SCAN+rVV10 single point with band energies, 3 runs (44 atoms, 24 k-points): from 8 s (bands at 55 k-points) to 15 s (bands at 82 k-points) on 16 vCPUs (AMD EPYC), summing to 32 s.", "Together these used 1.9 vCPU-hours."]}}